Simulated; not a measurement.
{"formula": "Y2AlF9", "space_group": "P-3m1", "property": "effective masses", "method": {"name": "r²SCAN without spin–orbit coupling or phonons, as the bare bands' conductivity masses, averaged over each edge's carriers at 300 K", "program": "The DFT code and BoltzTraP2 26.3.1", "known_error": "We have no test on bands as narrow as its holes', whose masses depend strongly on the functional, and whose real carriers often hop as small polarons, while in our tests the electrons' masses of 12 semiconductors were 8% off HSE06's."}, "notes": ["A carrier's mass is the harmonic mean over directions.", "The distance to the next band is the least at one k-point, among the states within 0.1 eV of the edge.", "The remaining notes are on the crystal's structure and ground state.", "The gap of a halide in r²SCAN is typically 25 to 35% too narrow, by our tests."], "structure": {"cell": {"a": 5.77, "c": 7.152}, "sites": [["Y", "2d", "1/3", "2/3", 0.309], ["Al", "1a", 0, 0, 0], ["F", "3f", 0.5, 0, 0.5], ["F", "6i", 0.1487, 0.8513, 0.1445]], "relaxed_in": "r²SCAN", "starting_structure": "a calculated one, made by putting other elements into a structure from the Materials Project or the Crystallography Open Database and relaxing it with the learned potential PET-OMat"}, "values": {"electron_mass_mₑ": 0.66, "electron_masses_by_direction_mₑ": {"in the ab plane": 0.65, "along c": 0.67}, "electron_density_of_states_mass_mₑ": 0.65, "effective_density_of_conduction_states_at_300_K_per_cm3": 1.3e+19, "conduction_bottom_at": "Γ", "distance_to_the_next_conduction_band_eV": 0.75, "hole_mass_mₑ": 5.0, "hole_masses_by_direction_mₑ": {"in the ab plane": 4.8, "along c": 5.5}, "hole_density_of_states_mass_mₑ": 18, "effective_density_of_valence_states_at_300_K_per_cm3": 2e+21, "valence_top_at": "A", "distance_to_the_next_valence_band_eV": 0.0}, "ground_state": {"method": "r²SCAN", "program": "dft", "energy_above_hull_meV_per_atom": 73, "magnetic_order": "none"}, "notes_on_the_results": {"notes": ["Two bands meet at the valence top.", "The remaining notes are on the crystal's structure and ground state.", "The crystal's relaxation began in space group P321 with 12 atoms in the primitive cell, and ended within 0.03 Å of the higher symmetry of space group P-3m1."]}, "run_times": {"this_property": ["r²SCAN single point with band energies (12 atoms, 4×4×4 k-mesh, bands at 38 k-points): 16 s on 4 vCPUs (AMD EPYC).", "r²SCAN single point with band energies, 4 runs (12 atoms, 4×4×4 k-mesh): from 11 s (bands at 233 k-points) to 22 s (bands at 320 k-points) on 16 vCPUs (AMD EPYC), summing to 56 s.", "BoltzTraP2, band interpolation and Boltzmann transport (12 atoms, 7 bands, 486 irreducible k-points): 5 s on 4 vCPUs (Intel Xeon).", "Together these used 16 vCPU-minutes."]}}